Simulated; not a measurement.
{"formula": "Ti8Nb2CrSb5", "space_group": "I422", "property": "altermagnetism and spin splitting", "method": {"name": "r²SCAN", "program": "dft", "known_error": "Its classing of a given order agreed with a second analysis for all 137 antiferromagnets in our tests, so it is as sure as the calculated order and structure."}, "notes": ["The values leave out spin–orbit coupling.", "The remaining notes are on the crystal's structure and ground state.", "r²SCAN puts the magnetic metals Cr, Fe and Co too low in energy beside many of their compounds, so one that has been made can seem unstable, most of all where that element is among its competing phases.", "r²SCAN can give a metal moments that are too large, or that the real one lacks, and can choose the wrong order."], "structure": {"cell": {"a": 10.499, "c": 5.326}, "sites": [["Ti", "16k", 0.0725, 0.2207, 0.7623], ["Nb", "4c", 0, 0.5, 0], ["Cr", "2a", 0, 0, 0], ["Sb", "2b", 0, 0, 0.5], ["Sb", "8j", 0.3324, 0.8324, 0.25]], "relaxed_in": "r²SCAN", "starting_structure": "a calculated one, made by putting other elements into a structure from the Materials Project or the Crystallography Open Database and relaxing it with the learned potential PET-OMat"}, "values": {"is_altermagnet": false, "largest_spin_moment_within_a_sphere_μB": 2.62}, "ground_state": {"method": "r²SCAN", "program": "dft", "energy_above_hull_meV_per_atom": 49, "magnetic_order": "antiferromagnetic"}, "notes_on_the_results": {"notes": ["In the calculated order, spins are parallel out to 5.33 Å, and opposed in all of the Cr–Cr pairs at 7.89 Å and in none at 10.50 Å. The real crystal's pattern can be another.", "It isn't an altermagnet, since a translation takes one spin's atoms to the other's, which makes the two spins' bands the same at every k-point. None of the orders that were searched is one."]}}